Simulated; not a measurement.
{"series": "Sn on Ge in rutile GeO₂", "what_changes": "the dopant's concentration, and with it the shape of its ordered array", "about": "These values are gathered from the members' own records, and the series may have further members that aren't given here. A pair of members is compared in the methods that have both. The methods disagree on it if two put it in opposite orders, each by more than any stated margin, and it's otherwise too close to tell if one is within that margin. Signs are counted likewise. A percentage is null where the mean size is within the margin. Agreement between methods doesn't show that they're right.", "quantities": [{"quantity": "free electrons for each dopant, with holes negative", "methods_and_checks": ["Plane-wave PAW calculations in VASP 6.6.1 (our patched build) of ordered supercells with the undoped lattice, on r²SCAN's structures (with rVV10 in a layered host), with no spin–orbit coupling. Our own script unfolds their bands onto the host's."], "members": [{"member": "2.08% of the Ge sites (7.5×10²⁰ cm⁻³)", "r²SCAN": 0.0, "TASK": 0.0, "LAK": 0.0}, {"member": "4.17% of the Ge sites (1.5×10²¹ cm⁻³)", "HSE06": 0.0, "r²SCAN": 0.0, "TASK": 0.0, "LAK": 0.0}, {"member": "6.25% of the Ge sites (2.2×10²¹ cm⁻³)", "HSE06": 0.0, "r²SCAN": 0.0, "TASK": 0.0, "LAK": 0.0}], "agreement": {"margin": 0.15, "all methods": {"on_each_member's_sign": {"agree": 0, "disagree": 0, "too_close_to_tell": 3}, "on_each_pair's_order": {"agree": 0, "disagree": 0, "too_close_to_tell": 3}}, "TASK against r²SCAN": {"on_each_member's_sign": {"agree": 0, "disagree": 0, "too_close_to_tell": 3}, "on_each_pair's_order": {"agree": 0, "disagree": 0, "too_close_to_tell": 3}, "mean_difference": 0.0, "mean_absolute_difference_as_percent_of_the_mean_size": null, "mean_absolute_difference_in_changes_between_members_as_percent_of_their_mean_size": null}, "LAK against r²SCAN": {"on_each_member's_sign": {"agree": 0, "disagree": 0, "too_close_to_tell": 3}, "on_each_pair's_order": {"agree": 0, "disagree": 0, "too_close_to_tell": 3}, "mean_difference": 0.0, "mean_absolute_difference_as_percent_of_the_mean_size": null, "mean_absolute_difference_in_changes_between_members_as_percent_of_their_mean_size": null}, "HSE06 against r²SCAN": {"on_each_member's_sign": {"agree": 0, "disagree": 0, "too_close_to_tell": 2}, "on_each_pair's_order": {"agree": 0, "disagree": 0, "too_close_to_tell": 1}, "mean_difference": 0.0, "mean_absolute_difference_as_percent_of_the_mean_size": null, "mean_absolute_difference_in_changes_between_members_as_percent_of_their_mean_size": null}}}, {"quantity": "the gap between the cell's own filled and empty bands, at the undoped lattice, in eV", "methods_and_checks": ["Plane-wave PAW calculations in VASP 6.6.1 (our patched build) of ordered supercells with the undoped lattice, on r²SCAN's structures (with rVV10 in a layered host), with no spin–orbit coupling. Our own script unfolds their bands onto the host's. It's over the k-points that were run, and counts the dopant's own bands. It's negative where they overlap, and isn't given where the carriers are clearly free or a band is partly filled."], "members": [{"member": "2.08% of the Ge sites (7.5×10²⁰ cm⁻³)", "r²SCAN": 2.502, "TASK": 3.429, "LAK": 2.922}, {"member": "4.17% of the Ge sites (1.5×10²¹ cm⁻³)", "HSE06": 3.817, "r²SCAN": 2.552, "TASK": 3.483, "LAK": 2.975}, {"member": "6.25% of the Ge sites (2.2×10²¹ cm⁻³)", "HSE06": 3.861, "r²SCAN": 2.598, "TASK": 3.525, "LAK": 3.021}], "agreement": {"margin": 0.01, "all methods": {"on_each_member's_sign": {"agree": 3, "disagree": 0}, "on_each_pair's_order": {"agree": 3, "disagree": 0}}, "TASK against r²SCAN": {"on_each_member's_sign": {"agree": 3, "disagree": 0}, "on_each_pair's_order": {"agree": 3, "disagree": 0}, "mean_difference": 0.928, "mean_absolute_difference_as_percent_of_the_mean_size": 36.4, "mean_absolute_difference_in_changes_between_members_as_percent_of_their_mean_size": 4.2}, "LAK against r²SCAN": {"on_each_member's_sign": {"agree": 3, "disagree": 0}, "on_each_pair's_order": {"agree": 3, "disagree": 0}, "mean_difference": 0.422, "mean_absolute_difference_as_percent_of_the_mean_size": 16.5, "mean_absolute_difference_in_changes_between_members_as_percent_of_their_mean_size": 3.1}, "HSE06 against r²SCAN": {"on_each_member's_sign": {"agree": 2, "disagree": 0}, "on_each_pair's_order": {"agree": 1, "disagree": 0}, "mean_difference": 1.26, "mean_absolute_difference_as_percent_of_the_mean_size": 49.1, "mean_absolute_difference_in_changes_between_members_as_percent_of_their_mean_size": 4.3}}}, {"quantity": "the change in the gap between the host's band edges, at the undoped lattice, in eV", "methods_and_checks": ["Plane-wave PAW calculations in VASP 6.6.1 (our patched build) of ordered supercells with the undoped lattice, on r²SCAN's structures (with rVV10 in a layered host), with no spin–orbit coupling. Our own script unfolds their bands onto the host's. None of these functionals has the carriers' dynamical screening, which narrows a real doped crystal's gap, and only the hybrid has part of their exchange. The gap's narrowing by carriers missed our check: for Si in β-Ga₂O₃ and Zn in GaAs, HSE06 gave only about 12% of that inferred from measurements, and the meta-GGAs about 5%. For 11 isovalent dopants in tetrahedral hosts and In₂O₃, HSE06's change of gap, with the lattice free, always had the measured sign, and a median error of 0.02 eV, or 18% (15 to 34% in the meta-GGAs). It missed our check on the differences between one host's dopants. The array's shape matters. For 147 dopants in two shapes of cell, scaled to one concentration, r²SCAN's change of gap differed by a median of 0.012 eV (28% of it), and for one in ten by over 0.04 eV, or more than its own size. The edges are the host's own, at Γ and at Γ, and each is the mean of any states that the dopant splits, at one k-point of the cell. Its own states, a split-off one or another valley may lie further into the gap."], "members": [{"member": "2.08% of the Ge sites (7.5×10²⁰ cm⁻³)", "r²SCAN": 0.049, "TASK": 0.05, "LAK": 0.053}, {"member": "4.17% of the Ge sites (1.5×10²¹ cm⁻³)", "HSE06": 0.097, "r²SCAN": 0.099, "TASK": 0.097, "LAK": 0.105}, {"member": "6.25% of the Ge sites (2.2×10²¹ cm⁻³)", "HSE06": 0.142, "r²SCAN": 0.145, "TASK": 0.146, "LAK": 0.155}], "agreement": {"margin": 0.01, "all methods": {"on_each_member's_sign": {"agree": 3, "disagree": 0}, "on_each_pair's_order": {"agree": 3, "disagree": 0}}, "TASK against r²SCAN": {"on_each_member's_sign": {"agree": 3, "disagree": 0}, "on_each_pair's_order": {"agree": 3, "disagree": 0}, "mean_difference": 0.0, "mean_absolute_difference_as_percent_of_the_mean_size": 1.4, "mean_absolute_difference_in_changes_between_members_as_percent_of_their_mean_size": 3.1}, "LAK against r²SCAN": {"on_each_member's_sign": {"agree": 3, "disagree": 0}, "on_each_pair's_order": {"agree": 3, "disagree": 0}, "mean_difference": 0.00667, "mean_absolute_difference_as_percent_of_the_mean_size": 6.8, "mean_absolute_difference_in_changes_between_members_as_percent_of_their_mean_size": 6.3}, "HSE06 against r²SCAN": {"on_each_member's_sign": {"agree": 2, "disagree": 0}, "on_each_pair's_order": {"agree": 1, "disagree": 0}, "mean_difference": -0.0025, "mean_absolute_difference_as_percent_of_the_mean_size": 2.0, "mean_absolute_difference_in_changes_between_members_as_percent_of_their_mean_size": 2.2}}}, {"quantity": "the change in the gap once the lattice is free, in eV", "methods_and_checks": ["Plane-wave PAW calculations in VASP 6.6.1 (our patched build) of ordered supercells with the undoped lattice, on r²SCAN's structures (with rVV10 in a layered host), with no spin–orbit coupling. Our own script unfolds their bands onto the host's. None of these functionals has the carriers' dynamical screening, which narrows a real doped crystal's gap, and only the hybrid has part of their exchange. The gap's narrowing by carriers missed our check: for Si in β-Ga₂O₃ and Zn in GaAs, HSE06 gave only about 12% of that inferred from measurements, and the meta-GGAs about 5%. For 11 isovalent dopants in tetrahedral hosts and In₂O₃, HSE06's change of gap, with the lattice free, always had the measured sign, and a median error of 0.02 eV, or 18% (15 to 34% in the meta-GGAs). It missed our check on the differences between one host's dopants. The array's shape matters. For 147 dopants in two shapes of cell, scaled to one concentration, r²SCAN's change of gap differed by a median of 0.012 eV (28% of it), and for one in ten by over 0.04 eV, or more than its own size. The edges are the host's own, at Γ and at Γ, and each is the mean of any states that the dopant splits, at one k-point of the cell. Its own states, a split-off one or another valley may lie further into the gap. To that is added the undoped host's change of gap, in r²SCAN, under the strain that would free the doped cell."], "members": [{"member": "2.08% of the Ge sites (7.5×10²⁰ cm⁻³)", "r²SCAN": -0.039, "TASK": -0.038, "LAK": -0.035}, {"member": "4.17% of the Ge sites (1.5×10²¹ cm⁻³)", "HSE06": -0.08, "r²SCAN": -0.079, "TASK": -0.081, "LAK": -0.072}, {"member": "6.25% of the Ge sites (2.2×10²¹ cm⁻³)", "HSE06": -0.125, "r²SCAN": -0.122, "TASK": -0.121, "LAK": -0.112}], "agreement": {"margin": 0.01, "all methods": {"on_each_member's_sign": {"agree": 3, "disagree": 0}, "on_each_pair's_order": {"agree": 3, "disagree": 0}}, "TASK against r²SCAN": {"on_each_member's_sign": {"agree": 3, "disagree": 0}, "on_each_pair's_order": {"agree": 3, "disagree": 0}, "mean_difference": 0.0, "mean_absolute_difference_as_percent_of_the_mean_size": 1.7, "mean_absolute_difference_in_changes_between_members_as_percent_of_their_mean_size": 3.6}, "LAK against r²SCAN": {"on_each_member's_sign": {"agree": 3, "disagree": 0}, "on_each_pair's_order": {"agree": 3, "disagree": 0}, "mean_difference": 0.007, "mean_absolute_difference_as_percent_of_the_mean_size": 8.8, "mean_absolute_difference_in_changes_between_members_as_percent_of_their_mean_size": 7.2}, "HSE06 against r²SCAN": {"on_each_member's_sign": {"agree": 2, "disagree": 0}, "on_each_pair's_order": {"agree": 1, "disagree": 0}, "mean_difference": -0.002, "mean_absolute_difference_as_percent_of_the_mean_size": 2.0, "mean_absolute_difference_in_changes_between_members_as_percent_of_their_mean_size": 4.7}}}, {"quantity": "the lattice's mean linear strain over the dopants' density, in Å³", "methods_and_checks": ["r²SCAN in VASP 6.6.1 (our patched build): the stress of an ordered supercell, relaxed at the undoped lattice, over the host's stiffness. Against measured lattices, for 17 dopants in Si, Ge, diamond, GaAs, GaSb and two oxides, the median error in the strain over the dopants' density was 0.25 Å³, or 9%, with every sign right, which passed our check. In those oxides, Nb's in SrTiO₃ was 1% too large, and Sn's in In₂O₃ 37% too small. It has no layered host."], "members": [{"member": "2.08% of the Ge sites (7.5×10²⁰ cm⁻³)", "r²SCAN": 2.76}, {"member": "4.17% of the Ge sites (1.5×10²¹ cm⁻³)", "r²SCAN": 2.78}, {"member": "6.25% of the Ge sites (2.2×10²¹ cm⁻³)", "r²SCAN": 2.79}]}]}